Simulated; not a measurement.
{"formula": "La7PtCl12", "space_group": "R-3", "property": "electric field gradients and quadrupole couplings", "method": {"name": "r²SCAN+rVV10", "program": "dft", "known_error": "In our tests on 74 crystals, 83 quadrupole couplings of various elements lay typically 10% from the measured ones, and within 25% four times in five, though small ones can be far off."}, "notes": ["The gradients are for atoms at rest. Vzz is the tensor's principal value of largest size. A coupling is the size of eQVzz/h, for the isotope's tabulated quadrupole moment Q (Stone, IAEA, INDC(NDS)-0833, 2021). A site's number counts its element's sites in the structure's order.", "Spin–orbit coupling is left out, which can move the gradients at and beside Pt. In our tests it moved some heavy elements' by next to nothing, and Bi's in Bi₂Se₃ by over half."], "caution": "Some of these results are doubtful; see the notes after them.", "structure": {"cell": {"a": 15.046, "c": 9.762}, "sites": [["La", "3a", 0, 0, 0], ["La", "18f", 0.0345, 0.1686, 0.3288], ["Pt", "3b", 0, 0, 0.5], ["Cl", "18f", 0.0301, 0.578, 0.1605], ["Cl", "18f", 0.0395, 0.1819, 0.8505]], "relaxed_in": "r²SCAN+rVV10", "starting_structure": "a calculated one from the Alexandria database"}, "values": {"sites": {"La1": {"Vzz_1e21_V_per_m2": 0.61, "asymmetry": 0.0, "isotope": "139La", "quadrupole_coupling_size_MHz": 3.02, "highest_NQR_line_MHz": 0.647}, "La2": {"Vzz_1e21_V_per_m2": -9.55, "asymmetry": 0.16, "isotope": "139La", "quadrupole_coupling_size_MHz": 47.6, "highest_NQR_line_MHz": 10.2}, "Pt": {"Vzz_1e21_V_per_m2": null}, "Cl1": {"Vzz_1e21_V_per_m2": -3.05, "asymmetry": 0.83, "Vzz_axis": "at 87° to its shortest bond (to La)", "isotope": "35Cl", "quadrupole_coupling_size_MHz": 6.03, "highest_NQR_line_MHz": 3.34}, "Cl2": {"Vzz_1e21_V_per_m2": -1.37, "asymmetry": 0.08, "Vzz_axis": "at 81° to its shortest bond (to La)", "isotope": "35Cl", "quadrupole_coupling_size_MHz": 2.71, "highest_NQR_line_MHz": 1.36}}}, "ground_state": {"method": "r²SCAN+rVV10", "program": "dft", "energy_above_hull_meV_per_atom": 92, "magnetic_order": "none"}, "notes_on_the_results": {"notes": ["In 10²¹ V/m², Vzz comes out as +27.6 (asymmetry 0.00) at Pt. That isn't given as a value, since it's what is left of large parts that cancel, on which our codes have disagreed.", "By Löwdin's projections, Cl1's p orbital along the axis of Vzz holds 1.87 electrons, and the two across it 1.79 each on average; Cl2's p orbital along the axis of Vzz holds 1.82 electrons, and the two across it 1.80 each on average. These counts move charge from anions to cations, so they compare only between sites with like neighbours, and to about 0.03 electron. In our tests an imbalance of under 0.2 electron followed the gradient poorly.", "At La1 and La2, a coarser mesh of k-points may change the gradient by up to a quarter, or by 0.04 × 10²¹ V/m² where it is small.", "Where the asymmetry is near 1, Vzz's sign and axis say little."]}, "run_times": {"this_property": ["r²SCAN+rVV10 single point with electric field gradients, 2 runs (20 atoms): 45 s (162 k-points) and 68 s (7×7×7 k-mesh) on 16 vCPUs (Intel Xeon).", "r²SCAN+rVV10 single point (20 atoms, 162 k-points): 31 s on 16 vCPUs (AMD EPYC).", "Together these used 38 vCPU-minutes."]}}